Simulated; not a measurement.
{"formula": "MgZr4Co5", "space_group": "P4/mmm", "property": "magnetic ground state among collinear orders", "method": {"name": "r²SCAN", "program": "dft", "known_error": "On metals of V to Ni other than oxides and halides in our tests, it told rightly whether a magnet has a net moment or is an antiferromagnet in 82 of 96, made strong magnets' net moments 14% too large on average, and gave moments to 13 of 22 that have no magnetic order. Its competing phases and elements may have used any of our builds. Put on one zero, their energies agreed within 0.13 meV per atom in nine of ten, but about one magnetic run in fifty ended in another state."}, "notes": ["The moments are spins alone, and a site's is that within a sphere whose radius is about 0.4 of its atom's shortest bond.", "A label such as Zr1 counts that element's sites, in the structure's order.", "The polarisation is averaged over about 0.1 eV.", "Moments that are too large can reverse the polarisation's sign, as they do in iron.", "r²SCAN puts the magnetic metals Cr, Fe and Co too low in energy beside many of their compounds, so one that has been made can seem unstable, most of all where that element is among its competing phases.", "In our tests r²SCAN made most magnetic metals' net moments too large, a few by over half. A weak moment can be several times too large, and even a large one may not be real."], "caution": "Some of these results are doubtful; see the notes after them.", "structure": {"cell": {"a": 3.199, "c": 15.77}, "sites": [["Mg", "1a", 0, 0, 0], ["Zr", "2g", 0, 0, 0.1928], ["Zr", "2g", 0, 0, 0.3979], ["Co", "1d", 0.5, 0.5, 0.5], ["Co", "2h", 0.5, 0.5, 0.1018], ["Co", "2h", 0.5, 0.5, 0.2962]], "relaxed_in": "r²SCAN", "starting_structure": "a calculated one from the Alexandria database"}, "values": {"magnetic_order": "ferrimagnetic", "kind_of_order_is_decided_in_this_method": false, "net_moment_μB_per_formula_unit": 2.84, "magnetisation_T": 0.2, "site_moments_μB": {"Zr1": [0.08, -0.25], "Zr2": -0.24, "Co1": 1.5, "Co2": [1.32, -1.32], "Co3": [1.49, 1.45]}, "spin_polarisation_at_fermi_level_percent": 53, "list_of_orders": [{"order": "spins opposed in none of the Co2–Co3 pairs at 3.10 Å, none of the Co1–Co3 pairs at 3.19 Å and all of the Co2–Co2 pairs at 3.31 Å", "energy_meV_per_magnetic_atom": -17.4}, {"order": "the ground state's order (spins opposed in half of the Co2–Co3 pairs at 3.10 Å, none of the Co1–Co3 pairs at 3.19 Å and all of the Co2–Co2 pairs at 3.31 Å)", "energy_meV_per_magnetic_atom": -15.8}, {"order": "spins opposed in all of the Co2–Co3 pairs at 3.10 Å, none of the Co1–Co3 pairs at 3.19 Å and all of the Co2–Co2 pairs at 3.31 Å", "energy_meV_per_magnetic_atom": -12.3}, {"order": "parallel spins", "energy_meV_per_magnetic_atom": 0}]}, "ground_state": {"method": "r²SCAN", "program": "dft", "energy_above_hull_meV_per_atom": 36}, "notes_on_the_results": {"notes": ["By their coarse meshes of k-points, the list's energies can be several meV off.", "The magnetic order is undecided, since the lowest states are too close to rank with confidence. One of them has opposed spins and no net moment, and the values are for another. Spins are opposed in half of the Co2–Co3 pairs at 3.06 Å and in none of the Co1–Co1 pairs at 3.20 Å.", "This is the lowest state found from 31 collinear starts. The list's distances and energies, per Co, are from rougher runs with fewer k-points, on the structure relaxed from parallel spins. With the two compared states relaxed and with the full k-points, this state lies 21 meV per Co below parallel spins. The order that is lowest in the list ends 0.1 meV per Co above this one. The list leaves out further states, from −5.1 up.", "In its magnetic order, a distortion shifts atoms by up to 0.01 Å, which is averaged out in the structure that is given."]}}